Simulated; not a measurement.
{"formula": "Cs2Cd2Po2S", "space_group": "C2/m", "property": "refractive index and optical absorption", "method": {"name": "r²SCAN+rVV10 by independent particles, moved to HSE06's gap, without excitons, local fields, phonons or spin–orbit coupling", "program": "dft", "known_error": "In our tests on 54 crystals with direct gaps over 1.2 eV, it missed the refractive index measured below the gap by 3% on average, while Abbe numbers were about a quarter too high, and absorption near the edge was often only half the measured."}, "notes": ["If p, d or f levels of Po form a band edge, spin–orbit coupling mixes them, which can shrink the spread between polarisations.", "The onsets share the error of HSE06's gap. We have no test against measurement on compounds of Po or At, and in our tests on 56 of Tl, Pb or Bi, HSE06 without spin–orbit coupling missed the measured gap by 0.5 eV on average, and was usually too wide.", "The remaining notes are on the crystal's structure and ground state.", "Nearly all the compounds of Po from which the hull is built are copies of like elements' compounds, so a missing competing phase is likelier than usual.", "Without spin–orbit coupling, the gap in r²SCAN+rVV10 of a compound of Pb, Bi or Po can be far wider than the real one, as it is in PbTe and Bi₂Te₃.", "With spin–orbit coupling a gap in r²SCAN+rVV10 is usually too narrow, so it needn't be nearer the real one than the gap without."], "caution": "Some of these results are doubtful; see the notes after them.", "values": {"refractive_index_at_long_wavelengths": 2.48, "electronic_permittivity": 6.15, "refractive_index_at_589_nm": 2.92, "refractive_index_at_589_nm_by_polarisation": {"at 24° from c": 2.79, "at 56° from a": 2.84, "along b": 3.13}, "birefringence_at_long_wavelengths": 0.167, "birefringence_at_589_nm": 0.339, "abbe_number": null, "onset_of_direct_absorption_at_1_per_μm_eV": 1.9, "onset_above_band_gap_eV": 0.09, "onset_of_direct_absorption_at_10_per_μm_eV": 2.43, "direct_absorption_at_589_nm_per_μm": 3.4, "efficiency_of_an_ideal_solar_cell_0.5_μm_thick_by_direct_absorption_percent": 23.9}, "structure": {"cell": {"a": 14.79, "b": 4.736, "c": 8.998, "beta": 121.5}, "sites": [["Cs", "4i", 0.447, 0, 0.6915], ["Cd", "4i", 0.1866, 0, 0.0703], ["Po", "4i", 0.1878, 0, 0.7358], ["S", "2a", 0, 0, 0]], "relaxed_in": "r²SCAN+rVV10", "starting_structure": "a guess, made by putting other elements into another crystal's structure, with its cell estimated from like compounds, by learned potentials and a fit to DFT's volumes"}, "ground_state": {"method": "r²SCAN+rVV10", "program": "dft", "energy_above_hull_meV_per_atom": 4, "magnetic_order": "none"}, "notes_on_the_results": {"notes": ["Every transition is moved up by 0.32 eV, which makes the least direct gap 1.81 eV, as in HSE06. That is also its band gap.", "The transition across r²SCAN+rVV10's least direct gap, at Γ, is allowed: its Kane energy 2|p|²/m is 2.92 eV, as a mean over polarisations.", "Some polarisation reaches 1 per μm at 1.82 eV, and at 2.03 eV all of them do, a spread of 0.21 eV. The first polarisation lies along b and the last at 17° from a, 90° apart.", "Up to 9 eV, the mean ε₂, smoothed by 0.1 eV, has peaks of 7.5 at 3.4 eV and 8.8 at 5.1 eV.", "Light of 589 nm lies above the direct gap, so the index there is the real part of a complex one, which we haven't tested and which can change fast with the wavelength. The mean index rises by 0.1600 from 656 to 486 nm, for an Abbe number of 12.0, which doesn't count, since the crystal absorbs at or near those wavelengths.", "Sunlight (AM1.5G) offers 19.5 mA/cm² above the band gap of 1.81 eV, of which a film 500 nm thick on a mirror, with no reflection at its front, absorbs 17.3. With only the radiative loss of a perfect absorber with that gap, a film's efficiency would be 23.9%.", "Spin–orbit coupling, which is left out, narrows the least direct gap by 0.62 eV, and may move the onsets by as much. The absorption at 589 nm could then be much stronger. A solar cell's efficiency could be far from this one."]}, "run_times": {"this_property": ["HSE06 single point with band energies (7 atoms, 72 k-points, bands at 3 k-points): 41 s on 16 vCPUs (Intel Xeon).", "r²SCAN+rVV10 single point with independent-particle optics, 2 runs (7 atoms, 72 k-points): 36 s (1 k-point for the optics, 13 empty bands) and 8.7 min (46 empty bands, k·p interpolation between the k-points) on 4 vCPUs (Intel Xeon).", "Together these used 48 vCPU-minutes."]}}